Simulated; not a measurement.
{"formula": "ScHfRhPd", "space_group": "F-43m", "property": "relaxed structure and formation energy", "method": {"name": "r²SCAN", "program": "dft", "known_error": "On alloys and other crystals with few anions or none in our tests, it missed measured formation enthalpies by 0.05 eV per atom and volumes by 1.5% on average. Its competing phases and elements may have used any of our builds. Put on one zero, their energies agreed within 0.13 meV per atom in nine of ten, but about one magnetic run in fifty ended in another state."}, "notes": ["A learned potential took the relaxation's first steps, and DFT finished it. No distortion of lower symmetry was looked for, except any that an order of spins or orbitals brings, so the crystal may be unstable against one.", "The values with spin–orbit coupling rest on a further run, with no atom moved. All the others leave it out.", "The hull is built from a list of measured and predicted phases of these elements, in the same method. Most of those were relaxed by a learned potential and then loosely by DFT, which in a few left the potential's cell as it was.", "In our tests the cohesive energies of 22 transition metals missed by 0.4 eV per atom on average, and a compound carries its elements' errors in proportion.", "The states at the Fermi level are averaged over about 0.1 eV.", "Our list of phases has no other structure of this formula, so none was compared."], "values": {"formation_energy_eV_per_atom": -0.857, "energy_above_hull_meV_per_atom": 70, "cohesive_energy_eV_per_atom": 5.84, "band_gap_eV": 0.0, "states_at_fermi_level_per_eV_per_atom": 0.71, "unenhanced_sommerfeld_coefficient_mJ_per_K2_per_mol_of_atoms": 1.68, "density_g_per_cm3": 10.29, "volume_Å3_per_atom": 17.46, "magnetic_order": "none", "formation_energy_with_spin_orbit_eV_per_atom": -0.86, "band_gap_with_spin_orbit_eV": 0.0, "states_at_fermi_level_with_spin_orbit_per_eV_per_atom": 0.71, "dimensions_of_bonding": 3, "is_polar": false, "nearest_neighbours_Å": {"Hf–Rh": 2.83, "Sc–Pd": 2.83}, "neighbours": {"Sc": "4 Pd at 2.83 Å, 4 Rh at 2.83 Å and 6 Hf at 3.27 Å", "Hf": "4 Rh at 2.83 Å, 4 Pd at 2.83 Å and 6 Sc at 3.27 Å", "Rh": "4 Hf at 2.83 Å, 4 Sc at 2.83 Å and 6 Pd at 3.27 Å", "Pd": "4 Sc at 2.83 Å, 4 Hf at 2.83 Å and 6 Rh at 3.27 Å"}, "lowest_mixture_of_other_formulas": [{"formula": "HfRh", "space_group": "Cmcm", "share_of_atoms": 0.5, "formation_energy_eV_per_atom": -0.946, "structure_is_by_analogy": true}, {"formula": "ScPd", "space_group": "Pm-3m", "share_of_atoms": 0.5, "formation_energy_eV_per_atom": -0.908, "structure_is_from": "the Materials Project"}], "energy_above_that_mixture_meV_per_atom": 70}, "structure": {"cell": {"a": 6.537}, "sites": [["Sc", "4a", 0, 0, 0], ["Hf", "4b", 0.5, 0.5, 0.5], ["Rh", "4c", 0.25, 0.25, 0.25], ["Pd", "4d", 0.75, 0.75, 0.75]], "relaxed_in": "r²SCAN", "before_relaxation": {"source": "a calculated one from the Alexandria database", "space_group": "F-43m", "cell": {"a": 6.573}, "sites": [["Sc", "4a", 0, 0, 0], ["Hf", "4b", 0.5, 0.5, 0.5], ["Rh", "4c", 0.25, 0.25, 0.25], ["Pd", "4d", 0.75, 0.75, 0.75]]}}, "notes_on_the_results": {"notes": ["The formation energy is relative to hcp Sc (ferromagnetic in r²SCAN, unlike the real metal; the moments lower that metal by about 40 meV per Sc atom), hcp Hf, fcc Rh and fcc Pd (ferromagnetic in r²SCAN, unlike the real metal; the moments lower that metal by about 10 meV per Pd atom).", "No lower state came from starting with parallel or opposed spins."]}, "run_times": {"relaxation_and_ground_state": ["The learned potential PET-MAD, first guess at the structure, which DFT may not use (4 atoms): 12 s on 4 vCPUs (AMD EPYC).", "r²SCAN single point, 7 runs: from 6 s (4 atoms, 8×8×8 k-mesh, light settings) to 23 s (8 atoms, 256 k-points, spin-polarised, light settings) on 4 vCPUs, summing to 91 s.", "r²SCAN relaxation, 2 runs (4 atoms, 4 steps): 12 s (8×8×8 k-mesh) and 30 s (15×15×15 k-mesh) on 4 vCPUs (AMD EPYC).", "r²SCAN single point with band energies (4 atoms, 9×9×9 k-mesh, bands at 108 k-points): 12 s on 4 vCPUs (AMD EPYC).", "r²SCAN single point with density of states (4 atoms, 2,000 k-points): 11 s on 4 vCPUs (Intel Xeon).", "r²SCAN+SOC single point with density of states (4 atoms, 2,000 k-points): 17 s on 16 vCPUs (AMD EPYC).", "Together these used 16 vCPU-minutes."]}}